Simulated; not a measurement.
{"formula": "Mg4SnSe6", "space_group": "Cc", "property": "effective masses", "method": {"name": "r²SCAN+rVV10 without spin–orbit coupling or phonons, as the bare bands' conductivity masses, averaged over each edge's carriers at 300 K", "program": "The DFT code and BoltzTraP2 26.3.1", "known_error": "In our tests against HSE06 with spin–orbit coupling, r²SCAN's mean masses were 8% off for the electrons of 12 semiconductors and 13% off for the holes of nine, which were mostly too light."}, "notes": ["A carrier's mass is the harmonic mean over directions.", "The distance to the next band is the least at one k-point, among the states within 0.1 eV of the edge.", "Spin–orbit coupling on its heavy atoms can change the masses markedly.", "Coordinates of k are in the reciprocal axes of the conventional cell.", "The remaining notes are on the crystal's structure and ground state.", "The gap in r²SCAN+rVV10 is typically 20 to 30% too narrow, by our tests."], "caution": "Some of these results are doubtful; see the notes after them.", "structure": {"cell": {"a": 12.886, "b": 7.339, "c": 13.01, "beta": 108.16}, "sites": [["Mg", "4a", 0, 0.1007, 0], ["Mg", "4a", 0.1253, 0.1031, 0.7897], ["Mg", "4a", 0.152, 0.3814, 0.4848], ["Mg", "4a", 0.3499, 0.1494, 0.1223], ["Sn", "4a", 0.4153, 0.2772, 0.7435], ["Se", "4a", 0.0331, 0.2228, 0.5891], ["Se", "4a", 0.1172, 0.2661, 0.2883], ["Se", "4a", 0.1707, 0.266, 0.9825], ["Se", "4a", 0.3288, 0.0164, 0.8035], ["Se", "4a", 0.345, 0.2156, 0.5418], ["Se", "4a", 0.3928, 0.4018, 0.2919]], "relaxed_in": "r²SCAN+rVV10", "starting_structure": "a calculated one from the Alexandria database"}, "values": {"electron_mass_mₑ": 0.31, "electron_masses_by_direction_mₑ": {"along b": 0.28, "at 3° from the normal to the ab plane": 0.3, "at 3° from a": 0.37}, "electron_density_of_states_mass_mₑ": 0.29, "effective_density_of_conduction_states_at_300_K_per_cm3": 3.9e+18, "conduction_bottom_at": "Γ", "distance_to_the_next_conduction_band_eV": 0.5, "hole_mass_mₑ": 2.3, "hole_masses_by_direction_mₑ": {"at 4° from a": 1.7, "along b": 2.5, "at 4° from the normal to the ab plane": 3.1}, "hole_density_of_states_mass_mₑ": 5.2, "effective_density_of_valence_states_at_300_K_per_cm3": 3e+20, "valence_top_at": "near k = (0.14, 0.24, −0.06)", "distance_to_the_next_valence_band_eV": 0.0}, "ground_state": {"method": "r²SCAN+rVV10", "program": "dft", "energy_above_hull_meV_per_atom": 100, "magnetic_order": "none"}, "notes_on_the_results": {"notes": ["HSE06 puts the valence top at Γ, so the holes' masses may differ from these."]}, "run_times": {"this_property": ["r²SCAN+rVV10 single point with band energies, 6 runs (22 atoms, 18 k-points): from 28 s (bands at 32 k-points) to 2.6 min (bands at 320 k-points) on 16 vCPUs (Intel Xeon), summing to 11 min.", "r²SCAN+rVV10 single point with band energies (22 atoms, 18 k-points, bands at 1 k-point): 26 s on 4 vCPUs (Intel Xeon).", "BoltzTraP2, band interpolation and Boltzmann transport (22 atoms, 9 bands, 534 irreducible k-points): 14 s on 4 vCPUs (AMD EPYC).", "Together these used 2.8 vCPU-hours."]}}